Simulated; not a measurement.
{"formula": "Ba2CaSb2", "space_group": "P2_1/c", "property": "refractive index and optical absorption", "method": {"name": "r²SCAN+rVV10 by independent particles, moved to HSE06's gap, without excitons, local fields, phonons or spin–orbit coupling", "program": "dft", "known_error": "In our tests on 54 crystals with direct gaps over 1.2 eV, it missed the refractive index measured below the gap by 3% on average, while Abbe numbers were about a quarter too high, and absorption near the edge was often only half the measured."}, "notes": ["If p, d or f levels of Sb form a band edge, spin–orbit coupling mixes them, which can brighten a weak or forbidden transition, though not one that parity forbids, and can shrink the spread between polarisations.", "The onsets share the error of HSE06's gap. In our tests on 150 semiconductors to which it gave 1 to 4 eV, HSE06 missed the measured gap by 0.3 eV on average, and was up to about 1 eV too narrow in ionic ones.", "Coordinates of k are in the reciprocal axes of the conventional cell.", "The remaining notes are on the crystal's structure and ground state.", "The gap in r²SCAN+rVV10 is typically 20 to 30% too narrow, by our tests."], "caution": "Some of these results are doubtful; see the notes after them.", "structure": {"cell": {"a": 10.705, "b": 8.904, "c": 8.727, "beta": 96.34}, "sites": [["Ba", "4e", 0.0776, 0.2302, 0.0259], ["Ba", "4e", 0.3302, 0.6836, 0.9704], ["Ca", "4e", 0.3755, 0.0986, 0.8452], ["Sb", "4e", 0.128, 0.5638, 0.2428], ["Sb", "4e", 0.3932, 0.0912, 0.205]], "relaxed_in": "r²SCAN+rVV10", "starting_structure": "a calculated one from the Alexandria database"}, "values": {"refractive_index_at_long_wavelengths": 2.77, "electronic_permittivity": 7.67, "refractive_index_at_589_nm": 3.56, "refractive_index_at_589_nm_by_polarisation": {"at 47° from c": 3.52, "along b": 3.58, "at 41° from a": 3.59}, "birefringence_at_long_wavelengths": 0.056, "birefringence_at_589_nm": 0.076, "abbe_number": null, "onset_of_direct_absorption_at_1_per_μm_eV": 1.94, "onset_above_band_gap_eV": 0.02, "onset_of_direct_absorption_at_10_per_μm_eV": 2.21, "direct_absorption_at_589_nm_per_μm": 6.9, "efficiency_of_an_ideal_solar_cell_0.5_μm_thick_by_direct_absorption_percent": 23.7}, "ground_state": {"method": "r²SCAN+rVV10", "program": "dft", "energy_above_hull_meV_per_atom": 14, "magnetic_order": "none"}, "notes_on_the_results": {"notes": ["Every transition is moved up by 0.30 eV, which makes the least direct gap 1.93 eV, as in HSE06. That is also its band gap, to within 0.02 eV.", "The transition across r²SCAN+rVV10's least direct gap, at a point near k = (0.1, 0.36, 0.06), is weak: its Kane energy 2|p|²/m is 0.49 eV, as a mean over polarisations. The first transition at that point whose mean Kane energy is 1 eV or more lies 0.84 eV higher.", "Some polarisation reaches 1 per μm at 1.93 eV, and at 2.16 eV all of them do, a spread of 0.24 eV. The first polarisation lies along b and the last at 15° from c, 90° apart.", "Up to 9 eV, the mean ε₂, smoothed, has a peak of 11 at 3.4 eV.", "Light of 589 nm lies above the direct gap, so the index there is the real part of a complex one, which we haven't tested and which can change fast with the wavelength. The mean index rises by 0.3140 from 656 to 486 nm, for an Abbe number of 8.2, which doesn't count, since the crystal absorbs at or near those wavelengths.", "Sunlight (AM1.5G) offers 16.6 mA/cm² above the band gap of 1.91 eV, of which a film 500 nm thick on a mirror, with no reflection at its front, absorbs 15.9. With only the radiative loss of a perfect absorber with that gap, a film's efficiency would be 23.7%.", "Spin–orbit coupling, which is left out, narrows the least direct gap by 0.06 eV, and may move the onsets by as much."]}, "run_times": {"this_property": ["HSE06 single point with band energies (20 atoms, 12 k-points, bands at 10 k-points): 55 s on 32 vCPUs (AMD EPYC).", "r²SCAN+rVV10 single point with independent-particle optics, 2 runs (20 atoms, 24 k-points): 36 s (1 k-point for the optics, 104 empty bands) and 16 min (197 empty bands) on 16 vCPUs (AMD EPYC).", "Together these used 5.0 vCPU-hours."]}}